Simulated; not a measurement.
{"material": "amorphous SiO₂/largely crystalline HfO₂ with an oxide layer of Al, at 3.6×10¹⁴ cations/cm²", "family": "thinner and thicker dipole layers between amorphous silica and largely crystalline hafnia", "design": {"dopant": "Al", "codopant": null, "share": 50, "cations": 4}, "added_cations_1e14_per_cm2": {"Al": 3.63}, "method": "Learned potentials made this structure. NEP89 quenched the two films, and PET-MAD relaxed them, and then, with every mass set to 25 u, melted the middle of the stack at 5000 K, held it at 3200 K for 4.5 ps, cooled it to 1400 K in 9 ps and then to 100 K, and relaxed it. r²SCAN at 500 eV (PAW, Γ point, dipole correction) then relaxed it for up to 12 steps, towards 0.12 eV/Å. Atoms tagged 0 stayed where the potentials put them, and those tagged 2 moved as one body. The undoped stacks' and crystalline oxides' values were calculated beforehand in the DFT code, with the same PAW files. A threshold shift is the vacuum step of a blank, which is the same stack with a layer of HfO₂, less this stack's. The blank's layer has as many cations as this one. What HSE06 adds to the blank is taken from a blank with eight. No cell was tested for whether bonds still join the silica to the hafnia.", "check_against_measurements": "At this dose the method failed its check. With La, Al and Y, mean shifts from the blank were 0.165 V off, where predicting no shift gives 0.166, though the three came out in the measured order. From the stack with no layer, which wasn't the check's zero, they were 0.05 V off. The measured values were interpolated or scaled from other doses, and the other elements and quantities are unchecked at this one. Measured with Al alone, in other stacks: +40 mV for each 10¹⁴/cm² (Suarez-Segovia et al., IEEE Electron Device Letters), and +0.12 V for 0.56 nm of its oxide (Zheng et al., IEEE Transactions on Electron Devices, 2022).", "limits": "There is no silicon channel, gate metal or fixed charge, and the layer was put at the interface by hand. The potentials have no explicit long-range electrostatics. PET-MAD's energies favour large dipoles more than r²SCAN's do, so it probably exaggerates differences between layers. The slab's free faces can set its gap. The melt's height is fixed by an assumed volume for each oxide, which the added thickness mostly repeats.", "note": "This is one small glass. Its step scatters from glass to glass by 0.6 to 1.2 V, depending on the layer, so only the mean of many is a prediction. A state's shares are as the DFT code divides it among the atoms, and another division would give other shares.", "zero_of_the_shifts": "The blank only adds HfO₂ to HfO₂, which should shift nothing, yet its vacuum step lies 0.21 ± 0.05 V from that of the stack with no layer, for an unknown cause. So the zero of these shifts is unsure by about that much, and those from the blank were mostly more negative than the measured ones.", "threshold_shift_of_all_cells_V": {"mean": 0.254, "standard_error": 0.081, "cells": 128, "mean_from_the_stack_with_no_layer": 0.468}, "r2SCAN": {"vacuum_step_hafnia_less_silica_eV": -0.626, "slab_gap_eV": 4.43, "highest_filled_state_shares": {"O": 0.96, "Si": 0.0, "Hf": 0.04, "Al": 0.0}, "lowest_empty_state_shares": {"O": 0.43, "Si": 0.0, "Hf": 0.56, "Al": 0.0}, "threshold_shift_V": -0.066, "largest_force_left_eV_per_angstrom": 0.072, "dopants": {"Al": {"effective_coordination_number": 4.61, "oxygen_bond_angstrom": 1.852, "share_of_its_oxygens_on_Si": 0.36, "share_of_its_oxygens_on_Hf": 0.64}}, "Si_O_Si_bridges": 40, "oxygens_on_one_Si": 16, "O_O_bonds": 0}, "structure_from_the_learned_potentials": {"cell_angstrom": [10.5, 10.5, 27.0], "elements": "O Si O O Si O O O O O O O Si Si O O Si Si O O Si O O O O O O Si Si O Si Si O Si Si Si O Si O O O Si Si O O O O O Si Si O O Si Si O O O O O O Si O O O O Si O O O O Si O O O O Hf O O Hf O O O O O O O Hf O O O O O O Hf O O O O Hf O O O Hf Hf O O Hf Hf O O O O O O O O Hf O Hf O Hf Hf O Hf O Hf O Hf O Hf Hf O Hf O O Hf O Hf Hf O O Hf O Hf O Al O Al Al O O O Al O", "tags": "1110101000100111000001001001111110110001010111110001001000010100101100101222221122111122212121221122121111222111111212221222212121112121222112111111111111", "positions_angstrom": [[2.447, 5.258, 10.236], [2.28, 8.308, 11.864], [10.426, 1.175, 10.053], [10.174, 3.996, 5.029], [5.606, 3.271, 10.526], [6.128, 1.006, 5.507], [5.927, 1.772, 10.062], [4.032, 7.667, 8.131], [0.287, 7.834, 7.345], [8.171, 8.088, 7.695], [3.187, 9.592, 12.469], [9.475, 1.37, 5.421], [5.433, 10.312, 6.402], [2.919, 4.014, 9.273], [9.629, 9.086, 9.685], [8.731, 10.452, 11.716], [9.619, 8.668, 8.095], [2.504, 10.096, 6.663], [2.319, 4.42, 5.408], [2.261, 8.677, 5.861], [0.765, 8.012, 5.801], [7.009, 6.981, 9.806], [1.303, 0.606, 6.29], [10.314, 9.224, 5.19], [8.003, 9.635, 14.239], [5.412, 8.695, 6.084], [7.575, 3.194, 5.331], [0.076, 7.515, 17.174], [4.698, 9.959, 11.782], [4.078, 3.406, 10.181], [6.978, 5.702, 10.81], [8.57, 0.304, 13.3], [10.063, 3.938, 9.607], [4.936, 7.294, 6.827], [2.446, 5.527, 11.873], [0.451, 2.701, 10.191], [6.409, 2.52, 7.634], [6.594, 1.3, 8.695], [6.242, 6.45, 7.274], [1.797, 2.843, 9.29], [8.523, 5.543, 8.253], [9.19, 0.12, 10.162], [10.264, 0.127, 6.074], [8.033, 0.809, 9.265], [0.604, 2.936, 11.794], [4.993, 0.878, 12.441], [8.442, 5.33, 11.353], [5.991, 6.01, 12.073], [9.132, 2.937, 5.738], [0.816, 5.0, 5.662], [6.099, 10.469, 7.884], [2.234, 8.298, 10.24], [6.217, 2.586, 6.008], [9.75, 4.507, 8.127], [2.228, 1.542, 13.9], [9.269, 3.171, 7.342], [0.504, 5.069, 7.26], [4.152, 6.164, 5.95], [0.719, 6.55, 5.097], [4.407, 9.656, 10.172], [3.755, 4.588, 6.181], [3.128, 6.982, 12.21], [2.544, 9.824, 8.255], [3.454, 4.271, 7.744], [0.998, 8.652, 12.777], [7.463, 6.754, 8.266], [6.441, 4.48, 9.866], [5.93, 3.446, 12.108], [3.888, 0.28, 6.261], [4.923, 3.544, 5.682], [3.385, 8.811, 9.19], [9.679, 10.195, 7.537], [1.45, 3.652, 14.962], [2.782, 2.303, 19.951], [0.056, 2.295, 20.145], [4.186, 7.544, 20.441], [2.814, 0.546, 21.902], [8.066, 0.546, 21.902], [1.653, 10.121, 14.051], [10.18, 0.621, 13.809], [0.05, 5.791, 20.15], [8.06, 4.045, 21.916], [0.918, 5.743, 12.32], [5.803, 8.898, 12.21], [1.342, 0.649, 17.714], [2.459, 9.491, 15.675], [9.433, 4.042, 20.441], [2.81, 4.043, 21.911], [0.375, 0.54, 21.96], [7.626, 1.608, 13.485], [2.773, 5.789, 19.953], [9.453, 2.472, 16.15], [8.023, 5.789, 19.955], [7.898, 5.841, 17.832], [8.033, 2.305, 19.955], [0.056, 9.289, 20.142], [3.617, 2.639, 16.311], [7.004, 7.642, 17.364], [1.524, 2.294, 21.533], [8.063, 7.542, 21.906], [7.973, 0.225, 17.312], [5.621, 7.549, 21.971], [6.502, 7.637, 13.527], [8.055, 2.208, 17.565], [3.716, 5.421, 16.303], [6.061, 5.278, 17.209], [4.186, 4.045, 20.44], [6.775, 2.297, 21.538], [5.302, 9.294, 20.149], [4.931, 3.21, 14.275], [8.382, 7.114, 13.565], [6.355, 2.782, 17.012], [9.442, 7.223, 18.311], [1.344, 3.975, 17.753], [5.454, 6.102, 14.453], [0.371, 7.543, 21.965], [2.492, 5.77, 17.799], [5.626, 0.546, 21.963], [9.438, 7.54, 20.438], [5.619, 4.045, 21.969], [7.917, 9.117, 16.235], [4.192, 0.547, 20.437], [2.811, 7.542, 21.908], [6.77, 5.794, 21.541], [5.307, 2.298, 20.148], [0.295, 2.599, 13.694], [5.299, 5.797, 20.154], [5.218, 6.934, 16.444], [2.78, 9.293, 19.952], [10.297, 4.266, 16.323], [2.584, 9.613, 17.736], [3.902, 4.03, 18.402], [1.522, 9.29, 21.533], [3.342, 4.533, 12.805], [8.032, 9.293, 19.953], [2.504, 2.255, 17.927], [0.368, 4.041, 21.967], [9.443, 0.542, 20.435], [6.773, 9.294, 21.535], [3.869, 0.573, 18.323], [9.87, 8.549, 16.158], [1.519, 5.789, 21.537], [8.823, 5.594, 16.159], [9.543, 5.725, 12.886], [0.812, 6.175, 16.539], [5.085, 4.797, 13.231], [6.006, 8.484, 15.3], [3.125, 2.974, 14.646], [5.951, 2.074, 13.25], [9.048, 4.041, 18.244], [1.404, 7.941, 18.018], [3.959, 7.519, 17.98], [4.922, 3.854, 16.913], [9.59, 4.153, 14.054]]}, "structure_after_r2SCAN": {"cell_angstrom": [10.5, 10.5, 27.0], "elements": "O Si O O Si O O O O O O O Si Si O O Si Si O O Si O O O O O O Si Si O Si Si O Si Si Si O Si O O O Si Si O O O O O Si Si O O Si Si O O O O O O Si O O O O Si O O O O Si O O O O Hf O O Hf O O O O O O O Hf O O O O O O Hf O O O O Hf O O O Hf Hf O O Hf Hf O O O O O O O O Hf O Hf O Hf Hf O Hf O Hf O Hf O Hf Hf O Hf O O Hf O Hf Hf O O Hf O Hf O Al O Al Al O O O Al O", "tags": "1110101000100111000001001001111110110001010111110001001000010100101100101222221122111122212121221122121111222111111212221222212121112121222112111111111111", "positions_angstrom": [[2.345, 5.082, 10.257], [2.291, 8.112, 11.791], [10.41, 1.102, 10.007], [10.174, 3.996, 5.029], [5.579, 3.2, 10.501], [6.128, 1.006, 5.507], [5.924, 1.7, 10.076], [4.032, 7.667, 8.131], [0.287, 7.834, 7.345], [8.171, 8.088, 7.695], [3.189, 9.388, 12.421], [9.475, 1.37, 5.421], [5.433, 10.312, 6.402], [2.885, 3.917, 9.237], [9.624, 9.048, 9.676], [8.595, 10.366, 11.615], [9.619, 8.668, 8.095], [2.504, 10.096, 6.663], [2.319, 4.42, 5.408], [2.261, 8.677, 5.861], [0.765, 8.012, 5.801], [6.978, 6.94, 9.792], [1.303, 0.606, 6.29], [10.314, 9.224, 5.19], [7.894, 9.406, 14.106], [5.412, 8.695, 6.084], [7.575, 3.194, 5.331], [0.076, 7.107, 16.871], [4.653, 9.911, 11.75], [4.055, 3.31, 10.133], [6.941, 5.631, 10.756], [8.478, 0.101, 13.217], [10.077, 3.899, 9.587], [4.936, 7.294, 6.827], [2.33, 5.313, 11.894], [0.454, 2.623, 10.114], [6.409, 2.52, 7.634], [6.594, 1.3, 8.695], [6.242, 6.45, 7.274], [1.779, 2.735, 9.168], [8.523, 5.543, 8.253], [9.158, 0.08, 10.112], [10.264, 0.127, 6.074], [8.047, 0.824, 9.206], [0.65, 2.821, 11.702], [4.888, 0.824, 12.458], [8.398, 5.292, 11.332], [5.883, 5.921, 11.953], [9.132, 2.937, 5.738], [0.816, 5.0, 5.662], [6.099, 10.469, 7.884], [2.281, 8.152, 10.176], [6.217, 2.586, 6.008], [9.75, 4.507, 8.127], [2.125, 1.329, 13.683], [9.269, 3.171, 7.342], [0.504, 5.069, 7.26], [4.152, 6.164, 5.95], [0.719, 6.55, 5.097], [4.364, 9.682, 10.138], [3.755, 4.588, 6.181], [3.069, 6.754, 12.179], [2.544, 9.824, 8.255], [3.454, 4.271, 7.744], [0.961, 8.467, 12.613], [7.463, 6.754, 8.266], [6.424, 4.391, 9.826], [5.887, 3.348, 12.087], [3.888, 0.28, 6.261], [4.923, 3.544, 5.682], [3.383, 8.797, 9.169], [9.679, 10.195, 7.537], [1.333, 3.431, 14.732], [2.786, 1.846, 19.622], [0.06, 1.837, 19.816], [4.19, 7.087, 20.112], [2.818, 0.089, 21.573], [8.07, 0.089, 21.573], [1.585, 9.911, 13.905], [10.096, 0.332, 13.659], [0.054, 5.334, 19.821], [8.064, 3.588, 21.587], [0.83, 5.566, 12.382], [5.804, 8.879, 12.109], [1.289, 0.274, 17.432], [2.453, 9.14, 15.424], [9.437, 3.584, 20.112], [2.814, 3.586, 21.582], [0.379, 0.082, 21.631], [7.571, 1.422, 13.455], [2.777, 5.332, 19.625], [9.471, 2.087, 15.805], [8.027, 5.332, 19.626], [7.854, 5.425, 17.531], [8.037, 1.848, 19.626], [0.061, 8.832, 19.813], [3.513, 2.235, 15.935], [6.99, 7.228, 17.154], [1.528, 1.837, 21.204], [8.067, 7.085, 21.577], [8.083, -0.179, 17.139], [5.625, 7.092, 21.642], [6.409, 7.554, 13.419], [8.054, 1.806, 17.235], [3.677, 5.039, 15.99], [6.063, 4.854, 16.818], [4.19, 3.588, 20.111], [6.779, 1.84, 21.209], [5.306, 8.837, 19.82], [4.981, 3.174, 14.293], [8.225, 6.908, 13.639], [6.351, 2.322, 16.636], [9.438, 6.791, 17.994], [1.324, 3.567, 17.516], [5.345, 6.0, 14.277], [0.375, 7.085, 21.637], [2.489, 5.35, 17.506], [5.63, 0.088, 21.634], [9.442, 7.083, 20.109], [5.623, 3.588, 21.64], [7.92, 8.727, 16.068], [4.196, 0.09, 20.108], [2.815, 7.085, 21.579], [6.774, 5.337, 21.212], [5.311, 1.841, 19.819], [0.166, 2.328, 13.543], [5.303, 5.34, 19.826], [5.193, 6.59, 16.255], [2.784, 8.836, 19.624], [10.276, 3.901, 16.133], [2.505, 9.24, 17.465], [3.945, 3.568, 18.033], [1.527, 8.832, 21.204], [3.256, 4.284, 12.805], [8.036, 8.835, 19.624], [2.52, 1.856, 17.607], [0.373, 3.584, 21.638], [9.447, 0.084, 20.106], [6.777, 8.837, 21.206], [3.847, 0.146, 17.984], [9.883, 8.178, 15.884], [1.523, 5.332, 21.208], [8.84, 5.265, 15.878], [9.443, 5.562, 12.936], [0.819, 5.778, 16.228], [5.036, 4.682, 13.139], [5.928, 8.276, 15.233], [3.016, 2.85, 14.342], [5.93, 1.974, 13.251], [9.017, 3.614, 17.917], [1.399, 7.518, 17.722], [3.941, 7.044, 17.793], [4.919, 3.429, 16.433], [9.416, 3.838, 13.807]]}, "run_times": ["melt and quench of 2 cells with the learned potential PET-MAD, 64 runs (154 atoms): 1,910 to 7,190 s each on 4 vCPUs (AMD EPYC, Intel Xeon).", "r²SCAN relaxation, 128 runs (154 atoms): 103 to 840 s each on 16 vCPUs (AMD EPYC, Intel Xeon).", "HSE06 single point, 4 runs (154 atoms): 361 to 595 s each on 16 vCPUs (AMD EPYC)."]}